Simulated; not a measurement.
{"title": "A matched pair for the selective deposition of HfO₂: Hf(NO₃)₄, with SiMe₂(NMe₂)₂ as the inhibitor, on Cu(111) and on SiO₂", "precursor": "Hf(NO₃)₄ [tetrakis(nitrato)hafnium]", "inhibitor": "SiMe₂(NMe₂)₂ [bis(dimethylamino)dimethylsilane]", "co-reactant": "H₂O [water]", "series": ["Selective deposition: each precursor, after SiMe₂(NMe₂)₂ [bis(dimethylamino)dimethylsilane], on two surfaces. The first is bare Cu(111), and the second is amorphous SiO₂ with 4.1 OH per nm²", "Selective deposition: Hf(NO₃)₄ [tetrakis(nitrato)hafnium], after each inhibitor, on two surfaces. The first is bare Cu(111), and the second is amorphous SiO₂ with 4.1 OH per nm²"], "method": "Plane-wave PAW DFT, on periodic slabs. Learned potentials quenched any glass and proposed the poses and paths, and r²SCAN+rVV10 refined the lowest, so it gives the structures, bond lengths and charges. The other functionals' energies are single points on those structures, with hybrids only where the slab has a gap. A lower pose or path may exist, and only a few sorts of first reaction were searched. On a layer those were up to three sorts at what is left of the surface, and one attack on the inhibitor.", "known_errors": "Such calculations failed our test of whether they predict a measured selectivity. A kinetic rule, which we fixed beforehand, turned their energies into a call of growth on one surface, on the other, or with no selectivity. It was right for 22 of 50 published cases (44%), where always saying “no selectivity” is right for 25. Of the 25 selective cases it got 6 and had 3 backwards, and it called 9 of the other 25 selective. Where all the functionals agreed it was right for 19 of 38. On 24 further cases it got 11, as does that same guess. This tests the slabs, the energies and that rule together, and says nothing of any one energy's accuracy. The simpler comparisons of rates that are given here weren't tested themselves, and neither they nor the methods' agreement should be read as a forecast of whether or where a film grows. Each surface is one small, ideal patch, which is taken to stay as it is. A rate is that of the most reactive site that was found, however scarce, so a face with few such sites can seem as reactive as one with many. Steps, grain boundaries, dirt, later reactions, the precursor's decomposition in the gas and the growth of nuclei are left out, so a ratio of first steps' rates isn't a film's selectivity. This method's transition states missed our check against measurements: r²SCAN+rVV10 put 18 of 19, mostly of small molecules on silicon and metals, lower against the gas than experiments do, and was off by 0.38 eV on average (76% of their mean size, or 3.7 decades in a rate at 250 °C), and rev-vdW-DF2 by 0.30 eV (59%). A second check judged r²SCAN+rVV10's mean errors by pass marks that we fixed beforehand. Its measurements are mostly of small molecules, and its desorptions mostly of weakly bound ones, near 200 K. The 55 free-energy barriers to desorption from metals were 22% off, mostly too high, which passes, but is no better than guessing one value for all (rev-vdW-DF2 was 30% off, mostly too low, and misses). Without Au and Ag r²SCAN+rVV10's error is 32%, which would miss. The 31 on bare oxides and graphite were 18% off, which passes (rev-vdW-DF2 was 29% off, and misses). The 20 prefactors of desorption were 1.5 decades off, mostly too high, which only just passes, but is no better than guessing one value for all. The 16 free-energy barriers to a first reaction on metals were 26% off, mostly too low, which misses (rev-vdW-DF2 was 26% off, mostly too low, and misses). The 14 free-energy barriers to a layer's decomposition on metals were 51% off, mostly too high, which misses, and is no better than guessing one value for all (rev-vdW-DF2 was 50% off, and misses). The worst was four times too high, in a perfect layer that left its fragments no free site, and 3 more layers gave no value. The 10 chances that a precursor reacts at a collision were 4.2 decades off, too high in 8, which misses, and is no better than guessing one value for all (rev-vdW-DF2 was 4.0 decades off, too high in 8, and misses). About half of those references are our estimates from the dose that saturates a face, whereas the calculation is for its best site. The 12 chances that H₂ or CH₄ reacts at a collision with a metal were 1.6 decades off, too high in 12, which passes (rev-vdW-DF2 was 1.0 decades off, too high in 10, and passes). The 43 full layers' densities were 27% off, which misses. On metals the outcome was right for 42 of 43 molecules that react on heating, and 18 of 27 that leave whole, which misses. Another 5 of its slowest cases hadn't ended. No rate was checked for a precursor of Mo, Ru or Hf, on a native oxide, or for any precursor on a layer. The SiO₂ slab isn't in its lowest form. The values here count from the slab as it was prepared, unless they say otherwise.", "definitions": "Energies are electronic ones, in eV, with no zero-point term. A binding energy, a top and a reaction energy count from the surface and the molecule apart, and are negative where they lie lower. A reaction's top is its highest saddle, or what stands in for one, and its products may lie higher still. Its barrier is that top above the whole molecule's bound state, as it's given. No barrier was searched between that state and the gas or a path's start, so the desorption barrier is taken as the binding's size. A reaction's values are those of the site where its path was followed, and its product may lie lower at another. A table of the fastest reaction's rates takes each method's own fastest at each temperature. But on a layer each reaction's way in from the gas was followed too, and gives the top where it's the harder step. A layer's loss counts from the intact layer, with any co-reactant apart. It's that of one of the better-held molecules, so a weaker one may go sooner, and the last ones later. A method that has no value for it is given r²SCAN+rVV10's in the fates. Those and the uptakes are a freshly dosed layer's, before any co-reactant. A star marks what is bound to the surface, and ·H a molecule or ligand that has taken up a hydrogen.", "rates": {"about": "Rates are by transition-state theory, from each named method's energies on r²SCAN+rVV10's structures, with a value for each temperature. The spread is the range of the methods' logarithms. rev-vdW-DF2 and optB88-vdW are close kin, so their agreement shows little. Gases are ideal, with their translation, rigid rotation, symmetry number and spin. Calculated vibrations are r²SCAN+rVV10's harmonic ones, of the whole molecule and of the surface's light atoms that it engages. A small imaginary one counts as real, and any under 50 cm⁻¹ is raised to that. Estimated vibrations come from a rule of ours, which turns a gas's rigid motions into soft vibrations and is fitted to calculated ones, so their prefactors are only typical ones. On 919 calculated states, most of them outside that fit, it misses the free energy's thermal part by 12% on average (about 13-fold in a rate at 280 °C), and by far more with bulky ligands, so it's shifted to match a like calculated state where there is one. For a bulky precursor that is bonded or reacting on an insulator's layer, that shift instead comes from fits of ours to how tightly its structure is held, made on about 4,000 calculated states. With each face left out in turn, they miss those states' thermal part by 5% on average (about threefold in a rate at 250 °C). They're less sure in the most crowded states, and at a top that is no saddle. Every site is taken to cover 0.2 nm², to match the calculated one, to ignore its neighbours and to trap each molecule that strikes it while it's empty. Desorption follows from that by detailed balance. “At once” marks a constant over kT/h, about 10¹³ s⁻¹, where this theory fails and no spread is given. A reaction's rate is how fast an unreacted site is converted for good, if that were its only reaction. A product can fall back until its by-product leaves, or until a further step uses it up, which is assumed to take a second. Only the time that a site spends unreacted is counted, so a rate can exceed that step's. A reaction with no barrier, whose product lies below the bound molecule, is taken straight from the gas, with no wait as that molecule, so its rate is an upper limit. A layer's group that leaves as a molecule counts as lost only once it's in the gas. An H atom that splits off an arriving molecule on a metal is assumed not to return. The rate includes the wait for a molecule, so it can't exceed the collisions, and methods that all reach that limit may still differ on the barrier. Tunnelling, other conformers and a weakly bound molecule's free gliding are left out, so the spread isn't the whole error. These are single steps on an ideal face, and not rates of growth.", "celsius": [150, 250, 350], "pressures_Pa": {"precursor": 10, "inhibitor": 100, "co-reactant": 100}}, "surfaces": {"Cu(111)": {"is": "bare Cu(111)", "work_function_eV": {"r²SCAN+rVV10": 4.93}}, "SiO₂": {"is": "amorphous SiO₂ with 4.1 OH per nm²", "note": "This is one patch of 1.5 nm² of one glass, whose sites differ from each other and from other patches'. It has strained small rings, and hollows about 5 Å deep.", "slab's_band_edges_from_the_vacuum_eV": {"r²SCAN+rVV10": {"highest_filled": -8.15, "lowest_empty": -1.93}, "HSE06-D3(BJ)": {"highest_filled": -9.09, "lowest_empty": -1.75}}}}, "precursor_on_the_clean_surfaces": {"Cu(111)": {"cell": "0.88 nm², 64 atoms before the gas, 4×4 k-points and 540 eV", "doubts": ["Some of these results are doubtful; see the notes after them."], "whole_molecule": {"held_by": "5 bonds between its O and the face's Cu", "shortest_distances_Å": {"its O to the face's Cu": 1.96}, "its_most_stretched_bond": "N–O, by 22%", "bader_charge_of_the_bound_molecule_e": -1.46, "binding_energy_eV": {"r²SCAN+rVV10": -1.46, "rev-vdW-DF2": -0.7, "optB88-vdW": -1.02, "spread": "0.76 eV (52%)"}, "vibrations": "calculated", "desorption": {"log10_prefactor_per_second_at_250_C": 18.3, "log10_rate_constant_per_second": {"r²SCAN+rVV10": [1.0, 4.4, 6.6], "rev-vdW-DF2": [10.1, 11.7, 12.8], "optB88-vdW": [6.3, 8.6, 10.2], "spread": [9.1, 7.3, 6.2]}}}, "fastest_reaction_by_r²SCAN+rVV10_at_250_C": {"equation": "Hf(NO₃)₄ → HfN₄O₁₂*, with its ring open", "doubts": ["Some of these results are doubtful; see the notes after them."], "sort": "scission of its N–O bond", "bader_charge_of_the_gas's_atoms_at_its_end_e": -1.49, "reaction_energy_eV": {"r²SCAN+rVV10": -3.5, "rev-vdW-DF2": -2.69, "optB88-vdW": -3.04, "spread": "0.81 eV (23%)"}, "vibrations": "calculated", "notes_on_the_results": {"doubts": ["No barrier was found on the path to its product, so its rate is an upper limit.", "Its reaction energy is that of a lower form of the product, to which no way was calculated."]}}, "notes_on_the_results": {"doubts": ["The bound molecule has a bond far longer than in the gas (N–O, by 22%), so it's only loosely called whole."]}}, "SiO₂": {"cell": "1.45 nm², 101 atoms before the gas, 1×1 k-points and 540 eV", "whole_molecule": {"held_by": "1 bond between its Hf and the face's O and 2 hydrogen bonds between its O and the face's H", "shortest_distances_Å": {"its Hf to the face's O": 2.3, "its O to the face's H": 1.88}, "its_most_stretched_bond": "Hf–O, by 8%", "bader_charge_of_the_bound_molecule_e": -0.08, "binding_energy_eV": {"r²SCAN+rVV10": -1.58, "rev-vdW-DF2": -1.32, "optB88-vdW": -1.7, "HSE06-D3(BJ)": -1.44, "ωB97M-V": -1.6, "spread": "0.38 eV (24%)"}, "vibrations": "calculated", "desorption": {"log10_prefactor_per_second_at_250_C": 20.7, "log10_rate_constant_per_second": {"r²SCAN+rVV10": [3.1, 6.4, 8.7], "rev-vdW-DF2": [6.2, 9.0, 10.8], "optB88-vdW": [1.6, 5.3, 7.7], "HSE06-D3(BJ)": [4.7, 7.8, 9.8], "ωB97M-V": [2.8, 6.3, 8.6], "spread": [4.6, 3.7, 3.1]}}}, "fastest_reaction_by_r²SCAN+rVV10_at_250_C": {"equation": "O–H* + Hf(NO₃)₄ → O–Hf(NO₃)₃* + HNO₃", "sort": "exchange of its NO₃ with the face's O–H", "lengths_at_its_top_Å": {"O–H, parting": 0.97, "H–O, forming": 2.13, "Hf–O, forming": 2.3}, "reaction_energy_with_the_by_product_in_the_gas_eV": {"r²SCAN+rVV10": -0.33, "rev-vdW-DF2": -0.19, "optB88-vdW": -0.35, "HSE06-D3(BJ)": -0.32, "ωB97M-V": -0.33, "spread": "0.16 eV (48%)"}, "the_same_with_the_product_settled_to_a_lower_form_which_the_rates_do_not_use_eV": {"r²SCAN+rVV10": -0.5, "rev-vdW-DF2": -0.39, "optB88-vdW": -0.57, "HSE06-D3(BJ)": -0.51, "ωB97M-V": -0.5, "spread": "0.18 eV (36%)"}, "desorption_barrier_of_the_by_product_eV": {"r²SCAN+rVV10": 0.69, "rev-vdW-DF2": 0.54, "optB88-vdW": 0.64, "HSE06-D3(BJ)": 0.54, "ωB97M-V": 0.65, "spread": "0.15 eV (22%)"}, "vibrations": "calculated", "log10_prefactor_per_second_at_250_C": 14.6}}}, "inhibitor_on_the_clean_surfaces": {"Cu(111)": {"cell": "0.88 nm², 64 atoms before the gas, 4×4 k-points and 510 eV", "whole_molecule": {"held_by": "no bond or hydrogen bond, going by distances", "shortest_distances_Å": {"its N to the face's Cu": 2.35}, "its_most_stretched_bond": "Si–N, by 3%", "bader_charge_of_the_bound_molecule_e": 0.01, "binding_energy_eV": {"r²SCAN+rVV10": -1.16, "rev-vdW-DF2": -0.77, "optB88-vdW": -0.94, "spread": "0.39 eV (34%)"}, "vibrations": "calculated", "desorption": {"log10_prefactor_per_second_at_250_C": 19.7, "log10_rate_constant_per_second": {"r²SCAN+rVV10": [6.9, 9.4, 11.0], "rev-vdW-DF2": [11.5, "at once", "at once"], "optB88-vdW": [9.5, 11.5, 12.8], "spread": [4.6, null, null]}}}, "fastest_reaction_by_r²SCAN+rVV10_at_250_C": {"equation": "SiMe₂(NMe₂)₂ → C₆H₁₇N₂Si* + H*, by C–H scission", "doubts": ["Some of these results are doubtful; see the notes after them."], "sort": "scission of one of its C–H bonds", "lengths_at_its_top_Å": {"C–H, parting": 1.96}, "bader_charge_of_the_gas's_atoms_at_its_end_e": -0.38, "reaction_energy_eV": {"r²SCAN+rVV10": -0.47, "rev-vdW-DF2": -0.07, "optB88-vdW": -0.18, "spread": "0.40 eV (85%)"}, "vibrations": "calculated", "log10_prefactor_per_second_at_250_C": 14.9, "notes_on_the_results": {"doubts": ["By r²SCAN+rVV10 at 250 °C its H could return within a second, so its rate holds only if that H is carried off.", "Its reaction energy is that of a lower form of the product, to which no way was calculated."]}}, "other_reactions": [{"equation": "SiMe₂(NMe₂)₂ → SiMe₂(NMe₂)* + NMe₂*", "doubts": ["Some of these results are doubtful; see the notes after them."], "r²SCAN+rVV10": {"reaction_energy_eV": -0.65}, "notes_on_the_results": {"doubts": ["At 250 °C its product mostly falls back.", "Another proposed path, which might be lower, came to nothing in DFT.", "On its path the molecule comes near its periodic image, so the values include that contact.", "Its reaction energy is that of a lower form of the product, to which no way was calculated."]}}]}, "SiO₂": {"cell": "1.45 nm², 101 atoms before the gas, 1×1 k-points and 540 eV", "whole_molecule": {"held_by": "2 hydrogen bonds between its N and the face's H", "shortest_distances_Å": {"its N to the face's H": 1.6}, "bader_charge_of_the_bound_molecule_e": 0.17, "binding_energy_eV": {"r²SCAN+rVV10": -1.3, "rev-vdW-DF2": -1.23, "optB88-vdW": -1.45, "HSE06-D3(BJ)": -1.28, "ωB97M-V": -1.21, "spread": "0.24 eV (18%)"}, "vibrations": "calculated", "desorption": {"log10_prefactor_per_second_at_250_C": 20.2, "log10_rate_constant_per_second": {"r²SCAN+rVV10": [5.7, 8.5, 10.3], "rev-vdW-DF2": [6.5, 9.1, 10.9], "optB88-vdW": [3.9, 7.0, 9.1], "HSE06-D3(BJ)": [5.9, 8.6, 10.4], "ωB97M-V": [6.7, 9.3, 11.0], "spread": [2.8, 2.3, 1.9]}}}, "fastest_reaction_by_r²SCAN+rVV10_at_250_C": {"equation": "O–H* + SiMe₂(NMe₂)₂ → O–SiMe₂(NMe₂)* + HNMe₂", "sort": "exchange of its NMe₂ with the face's O–H", "lengths_at_its_top_Å": {"O–H, parting": 1.95, "H–N, forming": 1.02, "Si–O, forming": 2.2}, "desorption_barrier_of_the_by_product_eV": {"r²SCAN+rVV10": 0.41, "rev-vdW-DF2": 0.37, "optB88-vdW": 0.54, "HSE06-D3(BJ)": 0.41, "ωB97M-V": 0.45, "spread": "0.17 eV (41%)"}, "vibrations": "calculated", "log10_prefactor_per_second_at_250_C": 11.3}}}, "inhibitor_layers": {"Cu(111)": {"form": "a layer of SiC₆H₁₇N₂ from SiMe₂(NMe₂)₂, held by C–Cu bonds (SiMe₂(NMe₂)₂ → SiC₆H₁₇N₂* + ½ H₂)", "molecules_in_the_cell": 3, "molecules_per_nm2": 2.0, "height_Å": 6.1, "bonds_to_the_face": {"C–Cu": {"for_each_molecule": 1.7, "mean_Å": 2.16}, "N–Cu": {"for_each_molecule": 0.7, "mean_Å": 2.19}}, "share_of_the_face_hidden_from_above": 0.95, "widest_opening_from_above_Å": 1.1, "widest_opening_with_one_missing_Å": 5.5, "energy_of_adding_the_first_eV": {"r²SCAN+rVV10": -0.42, "rev-vdW-DF2": 0.03, "optB88-vdW": -0.05, "spread": "0.45 eV (107%)"}, "notes_on_the_results": {"doubts": ["By r²SCAN+rVV10 this form wouldn't be taken up in 100 s at 100 Pa and then stay for a second, between 100 and 300 °C, so the layer may not form.", "At 200 °C, with the inhibitor at 100 Pa and what it gives off at 0.1 Pa, this layer's free energy is about 1.4 eV a cell above that of the clean face, by r²SCAN+rVV10 and a lone molecule's thermal terms. So it would fill only with more of the inhibitor, or less of that gas."]}}, "SiO₂": {"form": "a layer of SiC₄H₁₂N from SiMe₂(NMe₂)₂, held by Si–O bonds, in place of some of the face's H (SiMe₂(NMe₂)₂ + H* → SiC₄H₁₂N* + C₂H₇N)", "molecules_in_the_cell": 3, "molecules_per_nm2": 2.1, "height_Å": 3.8, "bonds_to_the_face": {"Si–O": {"for_each_molecule": 1.0, "mean_Å": 1.68}}, "share_of_the_face_hidden_from_above": 0.74, "widest_opening_from_above_Å": 4.0, "widest_opening_with_one_missing_Å": 6.1, "face's_protons_left_in_the_cell": {"O–H": 3}, "energy_of_adding_the_first_eV": {"r²SCAN+rVV10": -1.47, "rev-vdW-DF2": -1.4, "optB88-vdW": -1.56, "HSE06-D3(BJ)": -1.49, "ωB97M-V": -1.41, "spread": "0.16 eV (11%)"}, "loss_by_heat": {"equation": "C₄H₁₂NOSi* + H* → C₄H₁₃NOSi", "doubts": ["Some of these results are doubtful; see the notes after them."], "reaction_energy_with_the_by_product_in_the_gas_eV": {"r²SCAN+rVV10": 2.52, "rev-vdW-DF2": 2.26, "optB88-vdW": 2.59, "HSE06-D3(BJ)": 2.54, "ωB97M-V": 2.56, "spread": "0.33 eV (13%)"}, "vibrations": "calculated", "log10_rate_per_molecule_per_second": {"r²SCAN+rVV10": [-11.2, -6.6, -3.4], "rev-vdW-DF2": [-9.2, -4.9, -2.0], "optB88-vdW": [-10.5, -5.7, -2.6], "HSE06-D3(BJ)": [-10.9, -6.3, -3.2], "ωB97M-V": [-10.9, -6.3, -3.2], "spread": [2.0, 1.7, 1.4]}, "notes_on_the_results": {"doubts": ["Another proposed path, which might be lower, came to nothing in DFT.", "A path with a saddle 0.22 eV lower was passed over, for its poorer product or its other stages.", "The layer is crowded, in that its weakest molecule gains 0.5 eV less than a lone one in r²SCAN+rVV10. Any one molecule's loss can relieve that, so a fast loss may only thin the layer."]}}, "loss_by_H₂O": {"equation": "C₄H₁₂NSi* + H₂O → C₄H₁₃NOSi + H*", "doubts": ["Some of these results are doubtful; see the notes after them."], "reaction_energy_with_the_by_product_in_the_gas_eV": {"r²SCAN+rVV10": 0.35, "rev-vdW-DF2": 0.25, "optB88-vdW": 0.52, "HSE06-D3(BJ)": 0.47, "ωB97M-V": 0.52, "spread": "0.27 eV (77%)"}, "vibrations": "calculated", "log10_rate_per_molecule_per_second": {"r²SCAN+rVV10": [-10.5, -8.3, -6.8], "rev-vdW-DF2": [-10.3, -8.2, -6.7], "optB88-vdW": [-10.3, -8.2, -6.7], "HSE06-D3(BJ)": [-11.8, -9.4, -7.7], "ωB97M-V": [-11.7, -9.3, -7.7], "spread": [1.5, 1.2, 1.0]}, "notes_on_the_results": {"doubts": ["The layer is crowded, in that its weakest molecule gains 0.5 eV less than a lone one in r²SCAN+rVV10. Any one molecule's loss can relieve that, so a fast loss may only thin the layer."]}}}}, "precursor_on_a_full_layer": {"Cu(111)": "It wasn't calculated, since this layer isn't shown to stay at any of these temperatures, by any of the methods.", "SiO₂": {"cell": "1.45 nm², with 152 atoms in the slab and its layer, 1×1 k-points and a cutoff of 540 eV", "whole_molecule": {"held_by": "no bond or hydrogen bond, going by distances", "shortest_distances_Å": {"its O to the face's Si": 3.23}, "height_of_its_Hf_above_the_undisturbed_layer's_highest_heavy_atom_Å": 1.5, "bader_charge_of_the_bound_molecule_e": -0.05, "binding_energy_eV": {"r²SCAN+rVV10": -0.55, "rev-vdW-DF2": -0.45, "optB88-vdW": -0.75, "HSE06-D3(BJ)": -0.52, "spread": "0.30 eV (55%)"}, "vibrations": "estimated", "desorption": {"log10_rate_constant_per_second": {"r²SCAN+rVV10": [12.4, "at once", "at once"], "rev-vdW-DF2": ["at once", "at once", "at once"], "optB88-vdW": [10.0, 11.5, 12.5], "HSE06-D3(BJ)": [12.8, "at once", "at once"]}}}, "other_reactions": [{"equation": "O–[C₄H₁₂NSi]* + Hf(NO₃)₄ → O–Hf(NO₃)₃* + [C₄H₁₂NSi]NO₃, where the inhibitor's group is in square brackets", "r²SCAN+rVV10": {"reaction_energy_with_the_by_product_in_the_gas_eV": 0.55}}]}}, "precursor_on_a_layer_with_one_molecule_missing": {"Cu(111)": "It wasn't calculated, since this layer isn't shown to stay at any of these temperatures, by any of the methods.", "SiO₂": {"cell": "1.45 nm², with 135 atoms in the slab and its layer, 1×1 k-points and a cutoff of 540 eV", "whole_molecule": {"held_by": "no bond or hydrogen bond, going by distances", "shortest_distances_Å": {"its O to the face's Si": 3.03}, "height_of_its_Hf_above_the_undisturbed_layer's_highest_heavy_atom_Å": -0.7, "bader_charge_of_the_bound_molecule_e": -0.05, "binding_energy_eV": {"r²SCAN+rVV10": -0.91, "rev-vdW-DF2": -0.65, "optB88-vdW": -1.1, "HSE06-D3(BJ)": -0.81, "spread": "0.45 eV (49%)"}, "vibrations": "estimated", "desorption": {"log10_prefactor_per_second_at_250_C": 17.7, "log10_rate_constant_per_second": {"r²SCAN+rVV10": [8.2, 10.0, 11.2], "rev-vdW-DF2": [11.3, 12.5, "at once"], "optB88-vdW": [5.9, 8.2, 9.7], "HSE06-D3(BJ)": [9.3, 10.9, 12.0], "spread": [5.4, 4.3, null]}}}, "fastest_reaction_by_r²SCAN+rVV10_at_250_C": {"equation": "O–H* + Hf(NO₃)₄ → O–Hf(NO₃)₃* + HNO₃", "sort": "exchange of its NO₃ with the face's O–H", "lengths_at_its_top_Å": {"O–H, parting": 1.26, "H–O, forming": 1.15, "Hf–O, forming": 2.09}, "reaction_energy_with_the_by_product_in_the_gas_eV": {"r²SCAN+rVV10": 0.04, "rev-vdW-DF2": 0.11, "optB88-vdW": -0.21, "HSE06-D3(BJ)": -0.08, "spread": "0.32 eV"}, "desorption_barrier_of_the_by_product_eV": {"r²SCAN+rVV10": 0.64, "rev-vdW-DF2": 0.44, "optB88-vdW": 0.56, "HSE06-D3(BJ)": 0.42, "spread": "0.22 eV (34%)"}, "vibrations": "calculated and estimated", "log10_prefactor_per_second_at_250_C": 11.1, "notes_on_the_results": {"doubts": ["The search met a form of the layer that lies 0.30 eV below the one that it was given, and its energies count from that."]}}, "other_reactions": [{"equation": "O–[C₄H₁₂NSi]* + Hf(NO₃)₄ → O–Hf(NO₃)₃* + [C₄H₁₂NSi]NO₃, where the inhibitor's group is in square brackets", "r²SCAN+rVV10": {"reaction_energy_with_the_by_product_in_the_gas_eV": 0.98}, "notes_on_the_results": {"doubts": ["The search met a form of the layer that lies 0.30 eV below the one that it was given, and its energies count from that."]}}], "notes_on_the_results": {"doubts": ["The search met a form of the layer that lies 0.30 eV below the one that it was given, and its energies count from that."]}}}, "comparison": {"about": "These are calculated steps on ideal slabs, and no forecast of whether or where a film grows, even where the methods agree. A rule that we built on such steps called 22 of 50 published cases of selective deposition rightly (44%), where always saying “no selectivity” gets 25. What follows comes from the same states as the rates above. The precursor's uptake is how often an empty site gains it for at least a second. Where the bound molecule stays that long, every collision is assumed to count, less any that a calculated saddle before that state turns back. Otherwise it's the collisions times the chance of its likeliest reaction that leaves its central atom there. It has a range where a product can fall back or carry that atom off, or where the whole molecule, if it ignored its neighbours, would fill most sites but leaves within a second, as the further step that uses that state up takes a second or no time. Where r²SCAN+rVV10 has a by-product leave within that second, its calculated exit is the further step, and gives no range. By our own criterion the inhibitor stays where a lone molecule takes the layer's form within 100 s at 100 Pa, and then can't return to the gas within a second. A form that loses an H to a metal, or an acidic one to a bare metallic nitride's N or a metal's adsorbed O (whose hop to the metal is assumed), stays instead unless it's over 0.2 eV uphill in free energy, with that H adsorbed or gone as H₂ at 0.1 Pa, and always where we lack the H's energy. The layer is then taken to be complete, unless heat removes one of its molecules, or takes one over the top of a scission on a metal (other than a β hydrogen's), within a second, which may only thin it, and the precursor then has no rate. Nor has it where a form that wouldn't last crosses such a top, or loses one of two fragments other than H, sooner than it returns to the gas. Otherwise, where no form stays the surface is taken to be clean, though a few molecules may still break there, and where only another form does, whose layer wasn't calculated, the precursor has no rate. A layer is full by our own cut-off on what a further molecule gains, and a missing molecule's site is as it was before the inhibitor came. Further bonds, cross-links and reactions of a molecule's leftover ligands are left out, and only a few sorts of loss were searched. A form that has given off a by-product is assumed not to return, though on a hydroxylated oxide it might, by taking a neighbouring OH's proton.", "the_inhibitor's_fate": {"Cu(111)": {"r²SCAN+rVV10": ["has no known fate (its layer's energies and a lone molecule's disagree)", "doesn't stay", "doesn't stay"], "rev-vdW-DF2": ["doesn't stay", "doesn't stay", "doesn't stay"], "optB88-vdW": ["doesn't stay", "doesn't stay", "doesn't stay"]}, "SiO₂": {"r²SCAN+rVV10": ["stays", "stays", "stays"], "rev-vdW-DF2": ["stays", "stays", "stays"], "optB88-vdW": ["stays", "stays", "stays"], "HSE06-D3(BJ)": ["stays", "stays", "stays"], "ωB97M-V": ["stays", "stays", "stays"]}}, "log10_of_the_precursor's_uptake_on_Cu(111)_over_that_on_SiO₂": {"without the inhibitor": {"r²SCAN+rVV10": ["0.0 to 1.8", 2.6, 3.2], "rev-vdW-DF2": [4.7, 5.0, 5.2], "optB88-vdW": ["0.0 to 1.5", 2.4, 3.0], "spread": [4.7, 2.6, 2.2]}}, "at_250_C": {"the inhibitor": "By r²SCAN+rVV10, on Cu(111) the inhibitor doesn't stay, and on SiO₂ it stays. On SiO₂ one more molecule would still lower the free energy, by up to 0.5 eV, so a real layer may be denser, and may block better. On SiO₂ each of its molecules keeps a reactive group on its Si, whose further reactions are left out.", "without the inhibitor": "By r²SCAN+rVV10, on Cu(111) the precursor is taken up by reacting (Hf(NO₃)₄ → HfN₄O₁₂*, with its ring open), at about 10^4 s⁻¹. On Cu(111) DFT didn't search for a barrier on the way to that path's start, so the rate may be too high. On SiO₂ the precursor is taken up by reacting (O–H* + Hf(NO₃)₄ → O–Hf(NO₃)₃* + HNO₃), at about 10^1 s⁻¹. Its calculated uptake is at least tenfold faster on Cu(111) by all 3 methods. It's over 1 s⁻¹ on both by r²SCAN+rVV10 and optB88-vdW."}}, "run_times": {"about": "Measured hours of all the calculations that this pair draws on, most of which other records share. A card is a GPU.", "programs": ["dft", "dft", "PET-MAD-S 1.6.0", "dft-python", "simple-dftd3 1.7"], "r²SCAN+rVV10": {"core_hours": 884.05, "card_hours": 0.17}, "rev-vdW-DF2": {"core_hours": 65.21}, "optB88-vdW": {"core_hours": 61.16}, "HSE06-D3(BJ)": {"core_hours": 49.38, "card_hours": 0.1}, "ωB97M-V": {"core_hours": 39.72, "card_hours": 0.19}, "searches, and other runs": {"core_hours": 500.71, "card_hours": 0.2}}}